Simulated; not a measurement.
{"title": "BH₃(g) → BH₂* + H*, at an adatom and the nearest rest atom (bare Si and bare Si) on Si(111)-2×2 with adatoms", "sort": "dissociative adsorption", "process": "epitaxy on Si from the vapour, or its doping, pretreatment or contamination", "equation": "BH₃(g) → BH₂* + H*", "surface": "Si(111)-2×2 with adatoms: one adatom over a second-layer atom (the T4 site) and one rest atom in each 2×2 unit, as a model of the clean face's larger reconstruction. It is clean. The site is an adatom and the nearest rest atom (Si and Si), which are bare. In the equation, * marks a group on the surface.", "molecules": ["borane"], "series": [{"series": "dissociative adsorption, as the face changes (reaction: BH₃(g) → BH₂* + H*; crystal: Si; cover of the other sites: none)", "what_changes": "the face", "here": "(111)-2×2 with adatoms, at an adatom and the nearest rest atom (bare Si and bare Si)"}, {"series": "dissociative adsorption, as the reaction changes (crystal: Si; face: (111)-2×2 with adatoms; cover of the other sites: none; at an adatom and the nearest rest atom (bare Si and bare Si))", "what_changes": "the reaction", "here": "BH₃(g) → BH₂* + H*"}, {"series": "dissociative adsorption, as the crystal changes (reaction: BH₃(g) → BH₂* + H*; face: (111)-2×2 with adatoms; cover of the other sites: none; site: an adatom and the nearest rest atom)", "what_changes": "the crystal", "here": "Si, at an adatom and the nearest rest atom (bare Si and bare Si)"}], "method": {"slab": "The slab has 8 atomic layers, and was built at the bulk's r²SCAN+rVV10 lattice constants. Its lowest two layers are held, as is the underside's ending of H. The top's reconstruction and cover were chosen, and weren't tested against others. For this record DFT relaxed all but the 36 held atoms of the slab's 111 (Si₉₉H₁₂), in a periodic cell of 13.31 by 13.31 Å at 60° (1.54 nm²) that is 27.5 Å high.", "dft": "Plane-wave PAW DFT in our DFT code, with a cutoff of 510 eV (around which the plane waves fade out), a 2×2 mesh of k-points shifted from Γ by 0.5 and 0.5 of a step, Gaussian smearing of 0.02 eV and a dipole correction. Each gas is one molecule in a box, at the same cutoff. Structures were converged on r²SCAN+rVV10's own forces, to 0.03 eV/Å unless a doubt says otherwise, by our optimiser, in which a learned potential only chooses the next point. Each energy is then a single point with a search for lower electronic states, magnetic ones included. The values in HSE06-D3(BJ), rev-vdW-DF2 and RPBE are such single points on r²SCAN+rVV10's structures, and not those methods' own minima or saddles. RPBE has no dispersion term, so can put a state that dispersion binds, as it does a large adsorbed molecule, far too high.", "search": "Paths were searched with the potential PET-MAD (PET-MAD-S 1.6, learned from r²SCAN without spin), with D3(BJ) added. From 4 choices of reacting atoms it relaxed 96 poses with the bonds half made, tried to climb from 8 of them to saddles, and drove the bonds from 10 other starts, and found 8 paths, repeats included. The choices were of these sorts: BH₂ goes to the Si adatom and H to the Si rest atom; BH₂ goes to the Si rest atom and H to the Si adatom. One of the lowest paths was then tried in DFT. Each saddle has a negative curvature in DFT, and was followed down on both sides. A lower path, or another reaction altogether, may exist. Any barrier between the gas and the path's start wasn't searched for in DFT.", "zero_point_terms": "They are harmonic, from the vibrations of 15 atoms at and around the reacting bonds, with all the others held. Each is for r²SCAN+rVV10's own states, and needn't suit a method whose value is between others.", "warnings": "The optimiser's points go through the program's interface for dynamics, which can warn of a trajectory's energy whenever the search jumps to an unrelated structure. A real change of electronic state at a given structure shows against its single point, and is then listed as a doubt."}, "known_errors": ["This sort of step missed our check against measurements. Against 3 measured activation energies of hydrides' and HCl's sticking on Si(001) and Ge(001), with zero-point terms added and the lowest of our mechanisms for each, r²SCAN+rVV10 was off by 0.33 eV on average (98% of their mean size), and too low in each. On the same structures the error was 0.26 eV (77%) in HSE06-D3(BJ), 0.21 eV (62%) in rev-vdW-DF2, 0.19 eV (57%) in RPBE. An apparent activation energy of sticking is only a rough measure of the saddle's energy from the gas.", "In 94 random steps of this kind, a second search with two to four times the tries found a path more than 0.1 eV lower, or one with no barrier, in 6, where barriers averaged 1.0 eV. Six slower ones hadn't ended, and neither search can find a mechanism that wasn't among its routes.", "On our structures, mostly of non-metals, VASP's single points repeated 133 of r²SCAN+rVV10's barriers to 0.008 eV on average (1% of their mean size), and 159 reaction energies to 0.012 eV (1%). A finer k-mesh moved such values by under 0.01 eV on average (under 1%), and by 0.17 eV at most.", "Energies are electronic ones, extrapolated to no smearing, with no zero-point, thermal or entropy terms and no spin–orbit coupling. They hold for this slab and coverage, and the slab's size wasn't varied for this case."], "reacting_bonds": {"site_and_mechanism": "BH₂ goes to the Si rest atom and H to the Si adatom", "bonds_to_form": ["B112–Si3", "H113–Si110"], "bonds_to_break": ["B112–H113"], "bonds_free_to_break_or_stay": ["Si110–Si4"]}, "outcome": "Two saddles were found on the path.", "values": [{"quantity": "barrier", "definition": "The energy of saddle 2 less that of the path's start. It's the path's largest rise from a minimum to a later saddle.", "eV": {"r²SCAN+rVV10": 0.68, "HSE06-D3(BJ)": 0.56, "rev-vdW-DF2": 0.66, "RPBE": 0.71}, "agreement": "The slab's 3 methods with dispersion span 0.12 eV, or 18% of r²SCAN+rVV10's value.", "zero_point_term_to_add_eV": {"r²SCAN+rVV10": -0.04}}, {"quantity": "saddle's energy from the gas", "definition": "The energy of saddle 2 less that of the reactants apart. It's negative where the saddle lies below the gas's level.", "eV": {"r²SCAN+rVV10": -0.93, "HSE06-D3(BJ)": -1.06, "rev-vdW-DF2": -0.86, "RPBE": -0.5}, "agreement": "The slab's 3 methods with dispersion agree on the sign, and span 0.20 eV, or 22% of r²SCAN+rVV10's value. RPBE, without dispersion, has the same sign as r²SCAN+rVV10.", "zero_point_term_to_add_eV": {"r²SCAN+rVV10": 0.02}}, {"quantity": "reverse barrier", "definition": "The energy of saddle 2 less that of the path's end. It's the largest such rise on the way back from the path's end.", "eV": {"r²SCAN+rVV10": 0.78, "HSE06-D3(BJ)": 0.76, "rev-vdW-DF2": 0.64, "RPBE": 0.72}, "agreement": "The slab's 3 methods with dispersion span 0.14 eV, or 18% of r²SCAN+rVV10's value.", "zero_point_term_to_add_eV": {"r²SCAN+rVV10": -0.04}}, {"quantity": "adsorption energy", "definition": "The energy of the path's start less that of the reactants apart. It's negative where the gas binds. In that state Si3–B112 formed already, though none of the step's bonds has parted. Only places near the reacting sites were searched.", "eV": {"r²SCAN+rVV10": -1.61, "HSE06-D3(BJ)": -1.61, "rev-vdW-DF2": -1.52, "RPBE": -1.21}, "agreement": "The slab's 3 methods with dispersion agree on the sign, and span 0.09 eV, or 6% of r²SCAN+rVV10's value. RPBE, without dispersion, has the same sign as r²SCAN+rVV10.", "zero_point_term_to_add_eV": {"r²SCAN+rVV10": 0.07}}, {"quantity": "reaction energy", "definition": "The energy of the path's end less that of the reactants apart. It's negative where the step releases energy. The product is the minimum in which this path ends, and may not be the lowest.", "eV": {"r²SCAN+rVV10": -1.71, "HSE06-D3(BJ)": -1.81, "rev-vdW-DF2": -1.51, "RPBE": -1.23}, "agreement": "The slab's 3 methods with dispersion agree on the sign, and span 0.30 eV, or 18% of r²SCAN+rVV10's value. RPBE, without dispersion, has the same sign as r²SCAN+rVV10.", "zero_point_term_to_add_eV": {"r²SCAN+rVV10": 0.07}}, {"quantity": "reaction energy to the lowest product found", "definition": "The same equation's energy, to the lowest product of a separate search over sites and conformers, which a learned potential proposed and DFT relaxed. No path to that product was calculated. This case's series take this value. Its route or site, before it relaxed: BH₂ goes to the Si adatom and H to the Si rest atom. In it Si3 is bonded to H113, Si15, Si17 and Si14; Si4 is bonded to Si13, Si16, Si18 and Si110; Si110 is bonded to B112, Si2, Si4, Si16 and Si6; B112 is bonded to H115, H114, Si110 and Si6; H113 is bonded to Si3.", "eV": {"r²SCAN+rVV10": -2.73, "HSE06-D3(BJ)": -2.8, "rev-vdW-DF2": -2.49, "RPBE": -2.18}, "agreement": "The slab's 3 methods with dispersion agree on the sign, and span 0.31 eV, or 11% of r²SCAN+rVV10's value. RPBE, without dispersion, has the same sign as r²SCAN+rVV10."}], "rate_constants": {"about": "log₁₀ of rates in s⁻¹ over one saddle at one site, by harmonic transition-state theory. Each takes its method's energies, and r²SCAN+rVV10's quantum vibrations of the atoms that the zero-point terms cover, with those under 50 cm⁻¹ raised to that. The spread is that of the methods with dispersion. It isn't the whole error, since tunnelling, other paths, anharmonic motion and the other atoms' entropy are left out. None is given where a barrier is too low for the theory, or from a molecule that the method binds by under 3kT. They haven't been checked against measurements, and aren't rates of growth or etching.", "tables": [{"of": "From the path's start over saddle 2. The molecule can desorb instead, so this doesn't rank gases by how readily they react.", "rates": [{"celsius": 400, "log10_per_second": {"r²SCAN+rVV10": 7.4, "HSE06-D3(BJ)": 8.3, "rev-vdW-DF2": 7.5, "RPBE": 7.2}, "spread_in_decades": 0.9}, {"celsius": 600, "log10_per_second": {"r²SCAN+rVV10": 8.5, "HSE06-D3(BJ)": 9.2, "rev-vdW-DF2": 8.6, "RPBE": 8.4}, "spread_in_decades": 0.7}, {"celsius": 800, "log10_per_second": {"r²SCAN+rVV10": 9.2, "HSE06-D3(BJ)": 9.8, "rev-vdW-DF2": 9.3, "RPBE": 9.1}, "spread_in_decades": 0.6}, {"celsius": 1000, "log10_per_second": {"r²SCAN+rVV10": 9.7, "HSE06-D3(BJ)": 10.2, "rev-vdW-DF2": 9.8, "RPBE": 9.6}, "spread_in_decades": 0.5}]}, {"of": "Backwards from the path's end over saddle 2.", "rates": [{"celsius": 400, "log10_per_second": {"r²SCAN+rVV10": 7.2, "HSE06-D3(BJ)": 7.4, "rev-vdW-DF2": 8.3, "RPBE": 7.7}, "spread_in_decades": 1.1}, {"celsius": 600, "log10_per_second": {"r²SCAN+rVV10": 8.5, "HSE06-D3(BJ)": 8.7, "rev-vdW-DF2": 9.3, "RPBE": 8.9}, "spread_in_decades": 0.8}, {"celsius": 800, "log10_per_second": {"r²SCAN+rVV10": 9.4, "HSE06-D3(BJ)": 9.5, "rev-vdW-DF2": 10.0, "RPBE": 9.6}, "spread_in_decades": 0.6}, {"celsius": 1000, "log10_per_second": {"r²SCAN+rVV10": 9.9, "HSE06-D3(BJ)": 10.0, "rev-vdW-DF2": 10.5, "RPBE": 10.2}, "spread_in_decades": 0.6}]}]}, "notes": ["HSE06-D3(BJ)'s values are less sure, since the program warned of saddle 1 and saddle 2 (dispersion reference change)."], "states": {"about": "All of these are r²SCAN+rVV10's, unless a key names another method. An atom's number is its place in the cell, and a bonded neighbour is any atom within about 1.3 times the sum of the covalent radii, which at a saddle can be a mere contact. Energies count from the surface before the step, with any arriving gas far away. An imaginary wavenumber is from DFT's curvature along a direction that the optimiser's model gave, so its size is a lower limit. Stiff vibrations are the harmonic ones above 1300 cm⁻¹, of the atoms around the reacting bonds alone. Bader's charges are left out where their basins were doubtful, and on a slab with covalent bonds between like atoms, where their signs can mislead. Löwdin's are on another scale, and are too positive by the electrons that their orbitals miss, as their mean shows. A slab's gap and edges are those of the whole thin slab at its k-points, surface states and underside included, so they aren't the material's own. Those points omit Γ, so they can overstate even the slab's gap, and serve only to compare states. Where a molecule has no bound empty level, its LUMO is a state of its box. The dipole is the whole cell's, and is positive where its positive end is on top.", "in_order": [{"state": "the surface before the step", "is": "a minimum", "lengths_Å": {"Si110–Si4": 2.47}, "bonded_neighbours_Å": {"Si3": "Si15 2.36, Si17 2.36, Si14 2.36", "Si4": "Si16 2.39, Si13 2.40, Si18 2.40, Si110 2.47", "Si110": "Si16 2.40, Si2 2.47, Si4 2.47, Si6 2.47"}, "loewdin_charges_e": {"Si3": -0.18, "Si4": 0.07, "Si110": 0.15, "mean of all atoms": 0.04}, "gap_eV": {"r²SCAN+rVV10": 0.8, "HSE06-D3(BJ)": 1.12}, "band_edges_from_the_vacuum_eV": {"r²SCAN+rVV10": {"highest_filled": -5.12, "lowest_empty": -4.32}, "HSE06-D3(BJ)": {"highest_filled": -5.25, "lowest_empty": -4.13}}, "dipole_e_Å": -0.23}, {"state": "the arriving gas", "is": "a molecule of BH₃", "lengths_Å": {"B112–H113": 1.19}, "stiff_vibrations_per_cm": [2560, 2691, 2692], "bonded_neighbours_Å": {"B112": "H114 1.19, H115 1.19, H113 1.19", "H113": "B112 1.19"}, "loewdin_charges_e": {"B112": 0.02, "H113": 0.06, "mean of all atoms": 0.05}, "homo_lumo_gap_eV": {"r²SCAN+rVV10": 6.27, "HSE06-D3(BJ)": 7.17}}, {"state": "the path's start", "is": "a minimum", "energy_eV": -1.61, "lengths_Å": {"B112–Si3": 2.02, "H113–Si110": 3.49, "B112–H113": 1.22, "Si110–Si4": 2.47}, "stiff_vibrations_per_cm": [2387, 2445, 2455], "bonded_neighbours_Å": {"Si3": "B112 2.02, Si14 2.34, Si17 2.34, Si15 2.35", "Si4": "Si16 2.39, Si13 2.40, Si18 2.40, Si110 2.47", "Si110": "Si16 2.41, Si2 2.46, Si6 2.46, Si4 2.47", "B112": "H114 1.21, H115 1.21, H113 1.22, Si3 2.02", "H113": "B112 1.22"}, "loewdin_charges_e": {"Si3": 0.26, "Si4": 0.07, "Si110": 0.2, "B112": -0.65, "H113": 0.03, "mean of all atoms": 0.04}, "gap_eV": {"r²SCAN+rVV10": 0.79, "HSE06-D3(BJ)": 1.12}, "dipole_e_Å": -0.66}, {"state": "saddle 1", "is": "a saddle", "energy_eV": -1.31, "lengths_Å": {"B112–Si3": 2.04, "H113–Si110": 1.84, "B112–H113": 1.32, "Si110–Si4": 3.18}, "angles_deg": {"H113–B112–Si3": 101, "B112–H113–Si110": 165, "Si4–Si110–H113": 173}, "imaginary_wavenumber_per_cm": 70, "stiff_vibrations_per_cm": [1750, 2478, 2554], "bonded_neighbours_Å": {"Si3": "B112 2.04, Si14 2.34, Si17 2.34, Si15 2.37", "Si4": "Si16 2.32, Si13 2.38, Si18 2.38", "Si110": "H113 1.84, Si2 2.41, Si6 2.42, Si16 2.59", "B112": "H114 1.20, H115 1.20, H113 1.32, Si3 2.04", "H113": "B112 1.32, Si110 1.84"}, "loewdin_charges_e": {"Si3": 0.21, "Si4": 0.03, "Si110": 0.24, "B112": -0.51, "H113": -0.01, "mean of all atoms": 0.04}, "gap_eV": {"r²SCAN+rVV10": 0.72, "HSE06-D3(BJ)": 1.01}, "dipole_e_Å": -0.47}, {"state": "intermediate 1", "is": "a minimum", "energy_eV": -1.33, "lengths_Å": {"B112–Si3": 2.03, "H113–Si110": 1.68, "B112–H113": 1.35, "Si110–Si4": 3.74}}, {"state": "saddle 2", "is": "a saddle", "energy_eV": -0.93, "lengths_Å": {"B112–Si3": 2.03, "H113–Si110": 1.55, "B112–H113": 2.12, "Si110–Si4": 3.15}, "angles_deg": {"H113–B112–Si3": 113, "B112–H113–Si110": 125, "Si4–Si110–H113": 166}, "imaginary_wavenumber_per_cm": 486, "stiff_vibrations_per_cm": [1806, 2561, 2656], "bonded_neighbours_Å": {"Si3": "B112 2.03, Si14 2.34, Si17 2.34, Si15 2.38", "Si4": "Si16 2.34, Si13 2.40, Si18 2.40", "Si110": "H113 1.55, Si2 2.40, Si6 2.40, Si16 2.74", "B112": "H114 1.19, H115 1.19, Si3 2.03", "H113": "Si110 1.55"}, "loewdin_charges_e": {"Si3": 0.16, "Si4": 0.07, "Si110": 0.15, "B112": -0.23, "H113": -0.05, "mean of all atoms": 0.04}, "gap_eV": {"r²SCAN+rVV10": 0.69, "HSE06-D3(BJ)": 1.0}, "dipole_e_Å": -0.24}, {"state": "the path's end", "is": "a minimum", "energy_eV": -1.71, "lengths_Å": {"B112–Si3": 1.98, "H113–Si110": 1.5, "B112–H113": 5.07, "Si110–Si4": 2.45}, "stiff_vibrations_per_cm": [2121, 2565, 2652], "bonded_neighbours_Å": {"Si3": "B112 1.98, Si14 2.33, Si17 2.33, Si15 2.37", "Si4": "Si16 2.37, Si13 2.42, Si18 2.42, Si110 2.45", "Si110": "H113 1.50, Si2 2.45, Si6 2.45, Si4 2.45, Si16 2.68", "B112": "H115 1.19, H114 1.19, Si3 1.98", "H113": "Si110 1.50"}, "loewdin_charges_e": {"Si3": 0.17, "Si4": 0.02, "Si110": 0.24, "B112": -0.17, "H113": -0.05, "mean of all atoms": 0.04}, "gap_eV": {"r²SCAN+rVV10": 0.71, "HSE06-D3(BJ)": 1.02}, "dipole_e_Å": -0.13}]}, "structures": {"about": "Positions in Å of the reacting groups and the atoms that hold them, with the vacuum along +z. The slab is periodic in its plane, so two bonded atoms may be printed a cell apart. The minima and saddles are r²SCAN+rVV10's.", "the path's start": "Si2 8.94 0.10 17.59; Si3 5.55 1.92 18.01; Si4 12.10 1.92 17.58; Si6 8.94 3.75 17.59; Si13 13.24 -0.13 17.07; Si14 6.61 0.08 17.03; Si15 3.42 1.93 17.03; Si16 9.99 1.93 16.45; Si17 6.61 3.77 17.03; Si18 13.24 3.97 17.07; Si110 9.98 1.92 18.86; B112 5.61 1.92 20.03; H113 6.80 1.92 20.28; H114 5.03 2.94 20.36; H115 5.04 0.90 20.36", "saddle 1": "Si2 8.89 0.08 17.56; Si3 5.67 1.92 17.93; Si4 12.14 1.92 17.58; Si6 8.89 3.77 17.56; Si13 13.26 -0.12 17.08; Si14 6.61 0.03 16.92; Si15 3.45 1.92 17.10; Si16 10.05 1.93 16.57; Si17 6.61 3.82 16.92; Si18 13.26 3.96 17.08; Si110 9.32 1.92 19.06; B112 6.30 1.92 19.87; H113 7.60 1.92 19.72; H114 6.05 2.96 20.44; H115 6.05 0.89 20.44", "saddle 2": "Si2 8.91 0.13 17.60; Si3 5.67 1.92 17.86; Si4 12.05 1.92 17.57; Si6 8.91 3.72 17.60; Si13 13.23 -0.10 17.10; Si14 6.64 0.01 16.94; Si15 3.42 1.92 17.10; Si16 9.98 1.92 16.48; Si17 6.64 3.84 16.94; Si18 13.24 3.95 17.10; Si110 9.32 1.92 19.15; B112 6.12 1.92 19.85; H113 8.21 1.92 20.23; H114 6.14 2.96 20.44; H115 6.14 0.89 20.44", "the path's end": "Si2 9.01 0.18 17.65; Si3 5.58 1.92 17.80; Si4 11.99 1.92 17.65; Si6 9.01 3.67 17.64; Si13 13.20 -0.09 17.09; Si14 6.68 0.01 17.03; Si15 3.34 1.92 17.02; Si16 9.98 1.92 16.39; Si17 6.68 3.84 17.03; Si18 13.20 3.94 17.08; Si110 9.98 1.92 19.07; B112 4.98 1.91 19.68; H113 9.97 1.93 20.56; H114 4.72 2.94 20.24; H115 4.75 0.88 20.23"}, "run_times": ["relaxations with the learned potential PET-MAD and D3(BJ) (111 atoms): 31 s on 8 vCPUs (AMD EPYC).", "search for the step's paths with the learned potential PET-MAD and D3(BJ) (115 atoms): 1,313 s on 16 vCPUs (AMD EPYC).", "r²SCAN+rVV10 relaxation in our DFT code, with the learned potential PET-MAD choosing the steps, 4 runs (111 to 115 atoms): 49 to 96 s each on 16 vCPUs (AMD EPYC).", "r²SCAN+rVV10 single point in our DFT code, with a search for lower electronic states, 9 runs (111 to 115 atoms): 176 to 527 s each on 16 vCPUs (AMD EPYC, AMD EPYC 9755).", "r²SCAN+rVV10 relaxation of a molecule in our DFT code, with the learned potential PET-MAD choosing the steps (4 atoms): 18 s on 8 vCPUs (AMD EPYC).", "r²SCAN+rVV10 single point of a molecule in our DFT code, with a search for lower electronic states (4 atoms): 20 s on 8 vCPUs (AMD EPYC).", "r²SCAN+rVV10 search for saddles and their ends in our DFT code, with the learned potential PET-MAD choosing the steps (115 atoms): 1,281 s on 16 vCPUs (AMD EPYC).", "search for the lowest product with the learned potential PET-MAD and D3(BJ) (115 atoms): 279 s on 16 vCPUs (Intel Xeon).", "rev-vdW-DF2 single point in our DFT code, with a search for lower electronic states, 2 runs (111 to 115 atoms): 143 to 159 s each on 16 vCPUs (AMD EPYC, Intel Xeon 6975P-C).", "RPBE single point in our DFT code, with a search for lower electronic states, 2 runs (111 to 115 atoms): 91 to 193 s each on 16 vCPUs (AMD EPYC, AMD EPYC 9755).", "HSE06-D3(BJ) single point in our DFT code, with a search for lower electronic states (115 atoms): 26 s on one H100.", "rev-vdW-DF2 single point of a molecule in our DFT code, with a search for lower electronic states (4 atoms): 9 s on 8 vCPUs (AMD EPYC).", "RPBE single point of a molecule in our DFT code, with a search for lower electronic states (4 atoms): 6 s on 8 vCPUs (AMD EPYC).", "HSE06-D3(BJ) single point of a molecule in our DFT code, with a search for lower electronic states (4 atoms): 12 s on 8 vCPUs (AMD EPYC).", "HSE06-D3(BJ) single point in our DFT code, with a search for lower electronic states (111 atoms): 20 s on one H200.", "rev-vdW-DF2 single points on 4 structures in our DFT code, with a search for lower electronic states (115 atoms): 650 s on 16 vCPUs (AMD EPYC).", "RPBE single points on 4 structures in our DFT code, with a search for lower electronic states (115 atoms): 655 s on 16 vCPUs (AMD EPYC).", "HSE06-D3(BJ) single points on 4 structures in our DFT code, with a search for lower electronic states (115 atoms): 81 s on one H200.", "r²SCAN+rVV10 force constants by finite differences in our DFT code, 5 runs (111 to 115 atoms): 898 to 1,356 s each on 16 vCPUs (AMD EPYC).", "r²SCAN+rVV10 force constants by finite differences in our DFT code (4 atoms): 39 s on 8 vCPUs (AMD EPYC)."]}